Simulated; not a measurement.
{"formula": "Ga5Ge", "space_group": "Cmmm", "property": "electric field gradients and quadrupole couplings", "method": {"name": "r²SCAN", "program": "dft", "known_error": "In our tests on 74 crystals, 83 quadrupole couplings of various elements lay typically 10% from the measured ones, and within 25% four times in five, though small ones can be far off."}, "notes": ["The gradients are for atoms at rest. Vzz is the tensor's principal value of largest size. A coupling is the size of eQVzz/h, for the isotope's tabulated quadrupole moment Q (Stone, IAEA, INDC(NDS)-0833, 2021). A site's number counts its element's sites in the structure's order."], "caution": "Some of these results are doubtful; see the notes after them.", "values": {"sites": {"Ga1": {"Vzz_1e21_V_per_m2": 3.75, "asymmetry": 0.21, "Vzz_axis": "along a", "isotope": "69Ga", "quadrupole_coupling_size_MHz": 15.5, "highest_NQR_line_MHz": 7.82}, "Ga2": {"Vzz_1e21_V_per_m2": 3.12, "asymmetry": 0.06, "Vzz_axis": "along a", "isotope": "69Ga", "quadrupole_coupling_size_MHz": 12.9, "highest_NQR_line_MHz": 6.45}, "Ga3": {"Vzz_1e21_V_per_m2": 3.35, "asymmetry": 0.06, "Vzz_axis": "along a", "isotope": "69Ga", "quadrupole_coupling_size_MHz": 13.9, "highest_NQR_line_MHz": 6.93}, "Ge": {"Vzz_1e21_V_per_m2": 4.12, "asymmetry": 0.05, "isotope": "73Ge", "quadrupole_coupling_size_MHz": 19.5, "highest_NQR_line_MHz": 3.25}}}, "structure": {"cell": {"a": 4.646, "b": 11.866, "c": 3.939}, "sites": [["Ga", "2a", 0, 0, 0], ["Ga", "4i", 0, 0.3323, 0], ["Ga", "4j", 0, 0.1658, 0.5], ["Ge", "2c", 0.5, 0, 0.5]], "relaxed_in": "r²SCAN", "starting_structure": "a calculated one from the Alexandria database"}, "ground_state": {"method": "r²SCAN", "program": "dft", "energy_above_hull_meV_per_atom": 202, "magnetic_order": "none"}, "notes_on_the_results": {"notes": ["By Löwdin's projections, Ga1's p orbital along the axis of Vzz holds 0.53 electrons, and the two across it 0.62 each on average; Ga2's p orbital along the axis of Vzz holds 0.54 electrons, and the two across it 0.60 each on average; Ga3's p orbital along the axis of Vzz holds 0.54 electrons, and the two across it 0.61 each on average. These counts move charge from anions to cations, so they compare only between sites with like neighbours, and to about 0.03 electron. In our tests an imbalance of under 0.2 electron followed the gradient poorly.", "At Ge, a coarser mesh of k-points may change the gradient by up to a quarter, or by 0.04 × 10²¹ V/m² where it is small."]}, "run_times": {"this_property": ["r²SCAN single point with electric field gradients (6 atoms, 3,960 k-points): 20 s on 16 vCPUs (AMD EPYC).", "r²SCAN single point with electric field gradients (6 atoms, 1,760 k-points): 32 s on 4 vCPUs (AMD EPYC).", "r²SCAN single point (6 atoms, 880 k-points): 20 s on 4 vCPUs (AMD EPYC).", "Together these used 8.8 vCPU-minutes."]}}